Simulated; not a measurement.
{"formula": "Ti4Ir5In", "space_group": "P4/mmm", "property": "optical response and colour of a metal", "method": {"name": "r²SCAN", "program": "dft", "known_error": "In our tests on 21 metals, its reflectance near 633 nm missed the measured one by 4 percentage points in the median, but by 19 to 28 in copper, TiN and AuAl₂, and in an earlier test by 38 in VN."}, "notes": ["The spectrum is that of independent particles, without local fields or spin–orbit coupling. The free electrons' damping isn't calculated, but taken as 0.1 eV. The transitions between bands are smeared by 0.1 eV, and their lifetimes, which would smooth peaks and dips, are left out.", "A reflectance is a flat surface's at normal incidence, and the colour is that of its mirror reflection in daylight. They and ε are means over polarisations. The film is free-standing and has that mean ε, and the sunlight is AM1.5G. The sphere is far smaller than the wavelength, and a value for a range is a mean over photon energy. The dip is the lowest clear local minimum from 390 to 750 nm, and its place is only rough.", "The lowest plasmon is taken as the first energy at which ε₁ rises through zero with an ε₂ under 2, or under 5 if that zero is sharp. The strongest peak of energy loss can lie far higher. Over 8 eV ε₁ often grazes zero, so the plasmon can be many eV wide, and another zero could have counted. Its energy hasn't been tested against measurement."], "structure": {"cell": {"a": 3.212, "c": 14.89}, "sites": [["Ti", "2g", 0, 0, 0.0974], ["Ti", "2g", 0, 0, 0.2956], ["Ir", "1c", 0.5, 0.5, 0], ["Ir", "2h", 0.5, 0.5, 0.1946], ["Ir", "2h", 0.5, 0.5, 0.3878], ["In", "1b", 0, 0, 0.5]], "relaxed_in": "r²SCAN", "starting_structure": "a calculated one from the Alexandria database"}, "values": {"unscreened_plasma_energy_of_free_electrons_eV": 4.7, "least_unscreened_plasma_energy_over_polarisations_eV": 1.17, "polarisation_of_plasmon_and_onset": "across c", "lowest_plasmon_eV": 12.51, "interband_onset_eV": null, "reflectance_percent": {"450 nm": 52, "550 nm": 48, "633 nm": 44, "650 nm": 44}, "permittivity_at_633_nm": {"ε1": 13, "ε2": 18}, "dip_in_reflectance": {"wavelength_nm": 670, "reflectance_percent": 44}, "interband_ε2": {"0.5 eV": 53, "0.75 eV": 38, "1 eV": 27, "1.25 eV": 17, "1.5 eV": 14, "2 eV": 18, "3 eV": 24, "5 eV": 15}, "colour_CIELAB": {"L*": 75, "a*": -2, "b*": -4, "C*": 5}, "sunlight_absorbed_by_an_opaque_piece_percent": 44, "daylight_through_a_10_nm_film_percent": 20, "width_of_hyperbolic_range_eV": 0.0, "absorption_of_a_small_sphere_in_water_um2_per_um3": {"400 to 700 nm": 8.4, "700 to 1350 nm": 6.5}, "mean_interband_ε2_from_800_to_2500_nm": 28}, "ground_state": {"method": "r²SCAN", "program": "dft", "energy_above_hull_meV_per_atom": 107, "magnetic_order": "none"}, "notes_on_the_results": {"notes": ["The free electrons' plasma energy is 4.70 eV (5.7 across c and 1.2 along c). The plasmon is given for light polarised across c, where the crystal conducts best. That polarisation's ε₁ first rises through zero at 1.65 eV, but with an ε₂ of 12 that is too damped to count as a plasmon. The lowest zero that is sharp, or has little loss, is the plasmon at 12.51 eV.", "Up to 8 eV, the mean ε₂ of the transitions between bands has a local peak of 25 at 3.1 eV. For light polarised across c, the ε₂ of the transitions between bands is already over 1 at 0.3 eV, the lowest energy that is looked at, so no onset is given. A clear window, in which it stays under 1 just above the plasmon, is looked for only where the plasmon lies under 5 eV.", "At 633 nm, by axis, ε is 7.5 + 11i across c and 25 + 32i along c. Depending on the polarisation, it reflects 38% across c and 57% along c, a contrast of 19 points.", "Between 0.5 and 5 eV, a small sphere of it in water absorbs with its most prominent peak at 1.67 eV, where its cross-section for each volume is 10 μm² per μm³ and ε is 0.49 + 12i for the polarisation that absorbs most. By 5 eV that cross-section has risen further, to 36. The sphere's plasmon needs ε₁ near −3.5 and a small ε₂.", "From 0.41 eV to 1.65 eV, ε₁ is negative for one polarisation and positive for another, and that is the widest of several such stretches. But to count as hyperbolic it has to be larger in size than ε₂ in both, and no such range is 0.05 eV wide. Within that stretch it comes nearest at 1.29 eV, where ε is −12 + 17i across c and 12 + 16i along c."]}, "run_times": {"this_property": ["r²SCAN single point with independent-particle optics (10 atoms, 392 k-points, 170 bands, k·p interpolation between the k-points): 3.2 min on 4 vCPUs (Intel Xeon)."]}}